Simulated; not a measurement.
{"formula": "CuInS2", "space_group": "I-42d", "property": "relaxed structure and ground state", "method": {"name": "PBEsol", "program": "VASP 6.6.1", "in_general": "The crystal is relaxed with density functional theory in VASP, a plane-wave PAW code, using PBEsol, a GGA functional, with spin. DFT starts from a learned potential's guess (PET-MAD or PET-OMat) where that lies near the starting structure, and from the starting structure too where the guess goes far. A few collinear magnetic orders are tried wherever a moment survives, and the relaxation keeps the starting symmetry unless such an order lowers it. All this is at 0 K, for perfectly ordered crystals, without zero-point energy, spin–orbit coupling, a Hubbard U or long-range dispersion forces. VASP gives the energies, forces and stresses, and our own optimiser moves the atoms and the cell, with the stress corrected for the finite cutoff."}, "values": {"volume_Å3_per_atom": 20.76, "density_g_per_cm3": 4.85, "formation_energy_eV_per_atom": -0.508, "band_gap_eV": 0.0, "magnetic_order": "none"}, "structure": {"cell": {"a": 5.485, "c": 11.042}, "sites": [["Cu", "4a", 0, 0, 0], ["In", "4b", 0, 0, 0.5], ["S", "8d", 0.2175, 0.25, 0.125]], "relaxed_in": "PBEsol", "starting_structure": "a measured one from the Crystallography Open Database", "before_relaxation": {"space_group": "I-42d", "cell": {"a": 5.523, "c": 11.12}, "sites": [["Cu", "4a", 0, 0, 0], ["In", "4b", 0, 0, 0.5], ["S", "8d", 0.214, 0.25, 0.125]]}}, "measured": ["Measured at an unlisted temperature: a = 5.523 Å and c = 11.120 Å (Brandt et al., Solid State Communications, 1973; COD 9009929). The relaxed volume is 2.1% smaller. In the measured cell, the relaxed fractional coordinates put every atom within 0.02 Å of its measured place."], "notes_on_the_results": {"notes": ["Relaxed CuInS₂: space group I-42d, 8 atoms in the primitive cell, 20.76 Å³ per atom, 4.85 g/cm³", "Neighbours: Cu has 4 S at 2.28 Å [CuS₄ tetrahedron]. In has 4 S at 2.49 Å [InS₄ tetrahedron]. S has 2 Cu at 2.28 Å and 2 In at 2.49 Å. The shortest Cu–In distance is 3.88 Å, Cu–Cu 3.89 Å and In–In 3.89 Å.", "Formation energy: −0.508 eV per atom, from fcc Cu (space group Fm-3m), tetragonal In (space group I4/mmm) and orthorhombic S₈ (space group Fddd).", "Magnetism: no moments. No lower state came from starting with parallel spins.", "Band gap (PBEsol): none, or under 0.05 eV, as the valence and conduction bands touch or nearly do. They are at most 0.01 eV apart, and the search goes no further. The density of states at the Fermi level, averaged over about 0.1 eV, is under 0.02 per eV per atom."]}, "run_times": {"this_calculation": ["VASP, PBEsol single point, 4 runs (8 atoms): from 17 s (147 k-points, light settings) to 45 s (288 k-points) on 16 vCPUs (AMD EPYC), summing to 2.4 min.", "The learned potential PET-OMat, finite-difference Hessian to precondition DFT's relaxation (8 atoms): 11 s on 4 vCPUs (AMD EPYC).", "VASP, PBEsol relaxation (8 atoms, 147 k-points, 3 steps): 87 s on 16 vCPUs (AMD EPYC).", "VASP, PBEsol single point with band energies (8 atoms, 245 k-points, bands at 390 k-points): 4.0 min on 16 vCPUs (AMD EPYC).", "Together these used 2.1 vCPU-hours."]}}